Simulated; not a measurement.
{"formula": "RhPt5B3", "space_group": "C2/m", "property": "electric field gradients and quadrupole couplings", "method": {"name": "r²SCAN", "program": "dft", "known_error": "These runs use's own PAW data, which differ from the ground state's."}, "notes": ["The gradients are for atoms at rest. Vzz is the tensor's principal value of largest size. A coupling is the size of eQVzz/h, for the isotope's tabulated quadrupole moment Q (Stone, IAEA, INDC(NDS)-0833, 2021). A site's number counts its element's sites in the structure's order.", "Spin–orbit coupling is left out, which can move the gradients at and beside Pt. In our tests it moved some heavy elements' by next to nothing, and Bi's in Bi₂Se₃ by over half."], "caution": "Some of these results are doubtful; see the notes after them.", "structure": {"cell": {"a": 9.516, "b": 7.037, "c": 7.702, "beta": 113.47}, "sites": [["Rh", "4i", 0.0991, 0, 0.2976], ["Pt", "4g", 0, 0.2997, 0], ["Pt", "4i", 0.2329, 0, 0.0331], ["Pt", "4i", 0.4365, 0, 0.635], ["Pt", "8j", 0.1676, 0.1998, 0.6655], ["B", "2a", 0, 0, 0], ["B", "2c", 0, 0, 0.5], ["B", "4i", 0.3274, 0, 0.3353], ["B", "4i", 0.3334, 0, 0.8321]], "relaxed_in": "r²SCAN", "starting_structure": "a calculated one from the Alexandria database"}, "values": {"sites": {"Rh": {"Vzz_1e21_V_per_m2": 1.58, "asymmetry": 0.88}, "Pt1": {"Vzz_1e21_V_per_m2": -11.5, "asymmetry": 0.67, "Vzz_axis": "along b (towards a neighbouring B)"}, "Pt2": {"Vzz_1e21_V_per_m2": -13.7, "asymmetry": 0.13, "Vzz_axis": "towards a neighbouring B"}, "Pt3": {"Vzz_1e21_V_per_m2": -9.59, "asymmetry": 0.46, "Vzz_axis": "towards a neighbouring B"}, "Pt4": {"Vzz_1e21_V_per_m2": -11.5, "asymmetry": 0.41, "Vzz_axis": "towards a neighbouring B"}, "B1": {"Vzz_1e21_V_per_m2": -0.5, "asymmetry": 0.31, "isotope": "11B", "quadrupole_coupling_size_MHz": 0.49, "highest_NQR_line_MHz": 0.249}, "B2": {"Vzz_1e21_V_per_m2": -0.36, "asymmetry": 0.93, "isotope": "11B", "quadrupole_coupling_size_MHz": 0.353, "highest_NQR_line_MHz": 0.2}, "B3": {"Vzz_1e21_V_per_m2": -0.42, "asymmetry": 0.51, "isotope": "11B", "quadrupole_coupling_size_MHz": 0.41, "highest_NQR_line_MHz": 0.214}, "B4": {"Vzz_1e21_V_per_m2": -0.36, "asymmetry": 0.87, "isotope": "11B", "quadrupole_coupling_size_MHz": 0.35, "highest_NQR_line_MHz": 0.196}}}, "ground_state": {"method": "r²SCAN", "program": "dft", "energy_above_hull_meV_per_atom": 67, "magnetic_order": "none"}, "notes_on_the_results": {"notes": ["By Löwdin's projections in the DFT code, Pt1's d orbitals hold 8.88 electrons, and dxy + dx²−y² − (dxz + dyz)/2 − dz² is +0.24, with z along the axis of Vzz; Pt2's d orbitals hold 8.90 electrons, and dxy + dx²−y² − (dxz + dyz)/2 − dz² is +0.25, with z along the axis of Vzz; Pt4's d orbitals hold 8.88 electrons, and dxy + dx²−y² − (dxz + dyz)/2 − dz² is +0.24, with z along the axis of Vzz. These counts move charge from anions to cations, so they compare only between sites with like neighbours, and to about 0.03 electron. A positive imbalance makes Vzz more positive, but uneven p orbitals, which aren't counted, often outweigh it.", "The gradient at Pt1, Pt2, Pt3 and Pt4 is what is left of large parts that cancel.", "At Rh, B1, B2, B3 and B4, a coarser mesh of k-points may change the gradient by up to a quarter, or by 0.04 × 10²¹ V/m² where it is small.", "We haven't compared a gradient at Pt1, Pt2, Pt3 and Pt4 with measurement, so the known error doesn't cover it.", "Where the asymmetry is near 1, Vzz's sign and axis say little."]}, "run_times": {"this_property": ["r²SCAN single point with electric field gradients (18 atoms, 847 k-points): 77 s on 16 vCPUs (Intel Xeon).", "r²SCAN single point with electric field gradients on a coarser k-mesh as a check (18 atoms, 378 k-points): 58 s on 4 vCPUs (Intel Xeon).", "r²SCAN single point (18 atoms, 378 k-points): 38 s on 16 vCPUs (Intel Xeon).", "Together these used 35 vCPU-minutes."]}}